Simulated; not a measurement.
{"formula": "CoNi5Pd2", "space_group": "Immm", "property": "Bader charges", "method": {"name": "r²SCAN, with Bader's analysis of the density", "program": "our DFT code", "known_error": "In our tests on over 100 crystals, our DFT code's and VASP's mean charges of an element differed by 0.01 e in the median, and by about 0.3 e at most, in perchlorates, where our DFT code's match a calculation with all the electrons."}, "notes": ["A Bader charge is not an oxidation state: in a salt it's usually smaller, and in an alloy it also counts how the atoms share the space.", "Our own script averages the atoms' charges, and gives any maximum of the density on a bond between two like atoms of a non-metal or metalloid to those atoms.", "Electrons between the atoms, as in an electride, count as an atom's unless the density has a maximum there.", "The remaining notes are on the crystal's structure and ground state.", "r²SCAN puts the magnetic metals Cr, Fe and Co too low in energy beside many of their compounds, so one that has been made can seem unstable, most of all where that element is among its competing phases.", "r²SCAN can give a metal moments that are too large, or that the real one lacks, and can choose the wrong order."], "values": {"mean_charges_e": {"Co": 0.18, "Ni": 0.05, "Pd": -0.21}, "mean_basin_volumes_Å3": {"Co": 10.4, "Ni": 11.0, "Pd": 15.0}}, "structure": {"cell": {"a": 2.569, "b": 4.945, "c": 14.993}, "sites": [["Co", "2a", 0, 0, 0], ["Ni", "2d", 0.5, 0, 0.5], ["Ni", "8l", 0, 0.2505, 0.3894], ["Pd", "4j", 0.5, 0, 0.261]], "relaxed_in": "r²SCAN", "starting_structure": "a calculated one from the Alexandria database"}, "ground_state": {"method": "r²SCAN", "program": "our DFT code", "energy_above_hull_meV_per_atom": 88, "magnetic_order": "ferromagnetic"}, "run_times": {"this_property": ["Our DFT code, r²SCAN single point with Bader charges (8 atoms, 960 k-points, spin-polarised): 51 s on 16 vCPUs (Intel Xeon)."]}}